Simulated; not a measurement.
{"formula": "LaTaO4", "space_group": "P2_1/c", "property": "vacancy", "of": {"defect": "O vacancy", "site": ["O", "4e", 0.1649, -0.01, 0.1368], "charge": 0}, "method": {"name": "r²SCAN supercell, relaxed in a fixed cell", "program": "dft", "known_error": "In 25 pure metals the vacancy's energy was 0.3 eV from the measured one on average and up to 1.1 eV off, and O's in twelve oxides 0.8 eV and up to 1.9; no alloy or metallic compound was checked, and of magnetic compounds only two oxides, whose O vacancies were 0.3 and 0.9 eV too high."}, "notes": ["It is in a supercell of 96 atoms that repeats every 11.2 Å.", "In the compound the chemical potential of O is at most its element's, and wherever it is lower, the vacancy costs less by as much.", "Only the neutral defect was calculated, though in a crystal with a gap a charged one may cost less.", "An element's sites are numbered in the order in which the structure lists them.", "The values leave out spin–orbit coupling.", "The remaining notes are on the crystal's structure and ground state.", "In a wide-gap oxide of Ti, V, Nb, Ta, Mo or W, the gap in r²SCAN is typically 0 to 15% below the measured edge of absorption, by our tests."], "structure": {"cell": {"a": 7.67, "b": 5.576, "c": 7.822, "beta": 101.4}, "sites": [["La", "4e", 0.1552, 0.2275, 0.4027], ["Ta", "4e", 0.3329, 0.7344, 0.197], ["O", "4e", 0.1183, 0.5171, 0.1686], ["O", "4e", 0.1649, -0.01, 0.1368], ["O", "4e", 0.332, 0.6662, 0.9479], ["O", "4e", 0.4474, 0.083, 0.7894]], "relaxed_in": "r²SCAN", "starting_structure": "a measured one from the Crystallography Open Database"}, "values": {"formation_energy_with_its_atom_put_in_its_element_eV": 6.46, "the_same_with_no_atom_moved_eV": 6.68, "element_as": "O₂ molecules", "change_of_net_moment_muB": 0.0}, "ground_state": {"method": "r²SCAN", "program": "dft", "energy_above_hull_meV_per_atom": 0, "magnetic_order": "none"}, "notes_on_the_results": {"notes": ["Of the sites that DFT relaxed, the cheapest is O2.", "Relaxing moves the nearest atom, Ta, by 0.05 Å outwards.", "The crystal's gap in r²SCAN is 3.98 eV, and the vacancy leaves 2.0 electrons in it, about 3.2 eV above the valence band.", "A learned potential (PET-OMat) gave DFT its first guesses, and found no other low minimum by pushing the atoms around this vacancy. Also relaxed: O1, 0.16 eV higher (its largest move is Ta's 0.11 Å and its highest filled level lies about 3.4 eV above the valence band); O3, 0.34 eV higher (its largest move is O's 0.15 Å and its highest filled level lies about 3.0 eV above the valence band); O4, 0.34 eV higher (its largest move is Ta's 0.13 Å and its highest filled level lies about 3.1 eV above the valence band)."]}, "run_times": {"this_property": ["The learned potential PET-OMat, relaxations of a supercell with a vacancy (95 atoms, 4 defect positions): 2.0 min on 16 vCPUs (AMD EPYC).", "r²SCAN relaxation in a fixed cell, 5 runs (4 k-points): from 40 s (96 atoms, 6 steps) to 80 s (95 atoms, 11 steps) on 16 vCPUs (AMD EPYC), summing to 5.7 min.", "r²SCAN single point, 13 runs (95 atoms): from 17 s (4 k-points) to 85 s (16 k-points) on 16 vCPUs (AMD EPYC), summing to 11 min.", "r²SCAN single point, 2 runs (24 atoms): 12 s (16 k-points) and 24 s (64 k-points) on 4 vCPUs (AMD EPYC).", "Together these used 5.0 vCPU-hours.", "Its runs, timed or not, include those on the perfect crystal, but not any shared ones behind its element's energy."]}}